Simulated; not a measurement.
{"formula": "Cr2Ru5Ir", "space_group": "Amm2", "property": "magnetic moments under pressure", "method": {"name": "r²SCAN, from cells of slightly less and more volume with the shape and atoms relaxed, at 0 K", "program": "dft", "known_error": "In our tests of r²SCAN on three strongly magnetic metals, the net moment's fall with pressure was within 12% of the measured one in two of them, but three times too small in YFe₂, and in 29 crystals whose d ln m/d ln V was 1 or more, another meta-GGA found no magnetic order in half, and typically differed by a factor of two in the rest."}, "notes": ["The values leave out spin–orbit coupling.", "The remaining notes are on the crystal's structure and ground state.", "r²SCAN puts the magnetic metals Cr, Fe and Co too low in energy beside many of their compounds, so one that has been made can seem unstable, most of all where that element is among its competing phases.", "r²SCAN can give a metal moments that are too large, or that the real one lacks, and can choose the wrong order."], "structure": {"cell": {"a": 4.272, "b": 5.395, "c": 9.356}, "sites": [["Cr", "2a", 0, 0, 0], ["Cr", "2b", 0.5, 0, 0.3337], ["Ru", "2a", 0, 0, 0.4998], ["Ru", "4d", 0, 0.247, 0.2512], ["Ru", "4e", 0.5, 0.2474, 0.0843], ["Ir", "2b", 0.5, 0, 0.8356]], "relaxed_in": "r²SCAN", "starting_structure": "a calculated one from the Open Quantum Materials Database"}, "values": {"log_moment_slope_with_log_volume": 2.91, "hydrostatic_bulk_modulus_GPa": 255}, "ground_state": {"method": "r²SCAN", "program": "dft", "energy_above_hull_meV_per_atom": 30, "magnetic_order": "ferrimagnetic"}, "notes_on_the_results": {"notes": ["With 2% less and more volume (steps of 0.02 in ln V), and the shape and atoms relaxed, in the same magnetic order, the pressure changes by +5.37 and −4.84 GPa, which is a bulk modulus of 255 GPa. Each 1% of volume changes a by 0.37%, b by 0.31% and c by 0.32%.", "The integral of the spin density's size, which is 1.10 μB per atom, changes by −5.85% when squeezed and by +5.80% when stretched, so d ln m/d ln V is 2.91. The net moment changes by +0.020 and −0.037 μB per formula unit."]}, "run_times": {"this_property": ["r²SCAN relaxation in a fixed cell, 6 runs (8 atoms, 864 k-points, spin-polarised): from 34 s (3 steps) to 53 s (4 steps) on 16 vCPUs, summing to 4.0 min."]}}